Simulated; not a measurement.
{"formula": "Ba2YFe3O8", "space_group": "P4/mmm", "property": "electronic permittivity and Born charges", "method": {"name": "HSE06 perturbation theory, with the ions held, on the structure from r²SCAN+U (U = 2.5 eV on Fe), in its magnetic order", "program": "dft", "known_error": "In our tests of HSE06 on 15 magnetic insulators, beside four in which it gave no value or didn't finish, the electronic permittivity was typically 6% from the measured one, and no crystal's mean error was much over 10%, except in two compounds of Eu, whose values were 20 and 51% too high."}, "notes": ["The indices and the reflectance, at normal incidence, hold well below the gap and above the vibrations, and the polarisability is by Clausius and Mossotti's relation. A single permittivity is a mean over directions, and the single index and the reflectance follow from the mean electronic permittivity. The principal indices are listed lowest first, and the birefringence is their spread.", "Tensors have x along a and y in the plane of a and b, and a Born tensor is that of the atom at its site's listed position, with a row for each direction of the field. An element's sites are numbered in the structure's order.", "The structure's stability wasn't tested in HSE06.", "The remaining notes are on the crystal's structure and ground state.", "In our tests on oxides, the gap in r²SCAN with a U missed measured ones by 0.5 eV on average, and was about as often too wide as too narrow.", "r²SCAN+U can choose the wrong magnetic order, or give one to a crystal that really has none."], "caution": "Some of these results are doubtful; see the notes after them.", "structure": {"cell": {"a": 3.924, "c": 11.836}, "sites": [["Ba", "2g", 0, 0, 0.3375], ["Y", "1a", 0, 0, 0], ["Fe", "1d", 0.5, 0.5, 0.5], ["Fe", "2h", 0.5, 0.5, 0.1599], ["O", "2e", 0, 0.5, 0.5], ["O", "2h", 0.5, 0.5, 0.3155], ["O", "4i", 0, 0.5, 0.1173]], "relaxed_in": "r²SCAN+U (U = 2.5 eV on Fe)", "starting_structure": "a calculated one from the Materials Project"}, "values": {"electronic_permittivity": 4.88, "refractive_index": 2.21, "principal_refractive_indices": [2.176, 2.226, 2.226], "birefringence": 0.05, "reflectance_below_the_gap": 0.142, "electronic_polarisability_Å3_per_formula_unit": 24.5, "electronic_permittivity_tensor": [[4.96, 0, 0], [0, 4.96, 0], [0, 0, 4.73]], "born_charges_e": [{"site": "Ba", "mean": 2.72, "tensor": [[2.79, 0, 0], [0, 2.79, 0], [0, 0, 2.57]]}, {"site": "Y", "mean": 4.02, "tensor": [[3.68, 0, 0], [0, 3.68, 0], [0, 0, 4.7]]}, {"site": "Fe1", "mean": 4.33, "tensor": [[4.7, 0, 0], [0, 4.7, 0], [0, 0, 3.6]]}, {"site": "Fe2", "mean": 3.32, "tensor": [[3.68, 0, 0], [0, 3.68, 0], [0, 0, 2.61]]}, {"site": "O1", "mean": -2.79, "tensor": [[-4.02, 0, 0], [0, -2.26, 0], [0, 0, -2.1]]}, {"site": "O2", "mean": -2.3, "tensor": [[-1.86, 0, 0], [0, -1.86, 0], [0, 0, -3.18]]}, {"site": "O3", "mean": -2.56, "tensor": [[-3.33, 0, 0], [0, -2.32, 0], [0, 0, -2.03]]}]}, "ground_state": {"method": "r²SCAN+U", "program": "dft", "energy_above_hull_meV_per_atom": 1, "magnetic_order": "antiferromagnetic"}, "notes_on_the_results": {"notes": ["Where the gap without exact exchange is narrow or closed, as it is here, HSE06's electronic permittivity can be far off."]}, "run_times": {"this_property": ["HSE06 single point (28 atoms, 25 k-points, spin-polarised): 2.2 min on 16 vCPUs (AMD EPYC).", "HSE06 DFPT permittivity and Born charges with their ground state (28 atoms, 25 k-points, spin-polarised): 30 min on 32 vCPUs (Intel Xeon).", "Together these used 17 vCPU-hours."]}}